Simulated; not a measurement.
{"formula": "InAlAs2", "space_group": "I-42d", "property": "point defect", "of": {"defect": "Al on In's site"}, "method": {"name": "HSE06 supercell at one k-point, with the atoms held where r²SCAN+rVV10 left them after a search in PBEsol, and corrected for its size", "program": "VASP 6.6.1, with our DFT code for the band gap and the permittivities, and pydefect 0.10.1 for the correction", "known_error": "This sort of defect wasn't checked systematically, but donors' levels deeper than 0.1 eV were 0.3 eV from measured ones on average, and anion vacancies' 0.5 eV."}, "notes": ["Charges from +2 to −2 were calculated, in a supercell of 48 atoms whose images lie 11.0 Å apart. There, at one mean-value k-point, away from Γ, VASP relaxed 16 defect structures with PBEsol, and then, with r²SCAN+rVV10, the best at each charge that the defect held. A relaxation stops, often at its first step in the second functional, once it is predicted to gain under 4 meV more in the first or 8 meV in the second, and that gain is counted. One that runs out of steps may have up to 50 meV left. The size correction (after Kumagai and Oba) uses a static permittivity of 12.2 to 12.3 by axis.", "VASP then ran HSE06 on one of the defect's structures and on the perfect cell, with the atoms held. Those are the states that were stable in r²SCAN or might become so, and the hybrid hasn't tested any other charge. The valence-band top is the perfect cell's highest level, moved by r²SCAN's step from its k-point to the true top, and the gap of 1.6 eV is HSE06's by our DFT code.", "An electron that might trap itself beside it wasn't sought. Only the nearest neighbours are listed, so longer bonds may be left out.", "The remaining notes are on the crystal's structure and ground state.", "The gap in r²SCAN+rVV10 is typically 20 to 30% too narrow, by our tests."], "structure": {"cell": {"a": 5.871, "c": 11.689}, "sites": [["In", "4a", 0, 0, 0], ["Al", "4b", 0, 0, 0.5], ["As", "8d", 0.2761, 0.25, 0.125]], "relaxed_in": "r²SCAN+rVV10", "starting_structure": "a calculated one from the Alexandria database"}, "values": {"host_band_gap_eV": 1.64, "stable_charges": [0], "transition_levels": []}, "ground_state": {"method": "r²SCAN+rVV10", "program": "our DFT code", "energy_above_hull_meV_per_atom": 0, "magnetic_order": "none"}, "notes_on_the_results": {"notes": ["The defect is neutral at every Fermi level, with no level found in the gap. No positive state was found to be stable in the gap. No negative state was found to be stable in the gap.", "Counting from the valence-band top, the study from r²SCAN+rVV10's energies, in the same gap, has no level in the gap.", "At a charge of 0, it has 4 As at 2.48 Å, where In had 4 As at 2.63 Å.", "The remaining notes are on the crystal's structure and ground state.", "An estimate puts this formula's other structure higher. It rests on a stored DFT result in our DFT code's r²SCAN, shifted by a fit to the scale of our DFT code's r²SCAN+rVV10. Only the shift depends on a structure that a learned potential relaxed."]}, "run_times": {"this_property": ["Our DFT code, r²SCAN single point, 2 runs (8 atoms): 7 s (75 k-points) and 9 s (200 k-points) on 4 vCPUs (AMD EPYC).", "Our DFT code, r²SCAN single point with band energies, 3 runs (8 atoms): from 5 s (5×5×5 k-mesh, bands at 4 k-points) to 12 s (75 k-points, bands at 49 k-points) on 4 vCPUs (AMD EPYC), summing to 26 s.", "Our DFT code, HSE06 single point with band energies (8 atoms, 75 k-points, bands at 3 k-points): 39 s on 16 vCPUs (AMD EPYC).", "Our DFT code, r²SCAN DFPT Γ-point phonons, permittivity and Born charges with their ground state (8 atoms, 147 k-points, 8×8×8 k-mesh for the density and further k-points of its own for the field's response): 49 s on 16 vCPUs (AMD EPYC).", "pydefect, finite-size charge corrections, 16 runs: 2 s each on 4 vCPUs (Intel Xeon), summing to 32 s.", "Its runs, timed or not, include those on the perfect crystal, and the semilocal search for the defect's structures."]}}